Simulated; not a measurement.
{"formula": "VWCr2", "space_group": "F-43m", "property": "optical response and colour of a metal", "method": {"name": "r²SCAN", "program": "dft", "known_error": "In our tests on 21 metals, its reflectance near 633 nm missed the measured one by 4 percentage points in the median, but by 19 to 28 in copper, TiN and AuAl₂, and in an earlier test by 38 in VN."}, "notes": ["The spectrum is that of independent particles, without local fields or spin–orbit coupling. The free electrons' damping isn't calculated, but taken as 0.1 eV. The transitions between bands are smeared by 0.1 eV, and their lifetimes, which would smooth peaks and dips, are left out.", "A reflectance is a flat surface's at normal incidence, and the colour is that of its mirror reflection in daylight. They and ε are means over polarisations. The film is free-standing and has that mean ε, and the sunlight is AM1.5G. The sphere is far smaller than the wavelength, and a value for a range is a mean over photon energy.", "These are the figures of the magnetic order that is given, and can change much with that order. The plasma energy and colour can be far off if the moments are false.", "The lowest plasmon is taken as the first energy at which ε₁ rises through zero with an ε₂ under 2, or under 5 if that zero is sharp. The strongest peak of energy loss can lie far higher. Over 8 eV ε₁ often grazes zero, so the plasmon can be many eV wide, and another zero could have counted. Its energy hasn't been tested against measurement.", "The remaining notes are on the crystal's structure and ground state.", "r²SCAN puts the magnetic metals Cr, Fe and Co too low in energy beside many of their compounds, so one that has been made can seem unstable, most of all where that element is among its competing phases.", "r²SCAN can give a metal moments that are too large, or that the real one lacks, and can choose the wrong order."], "values": {"unscreened_plasma_energy_of_free_electrons_eV": 5.48, "lowest_plasmon_eV": 11.0, "interband_onset_eV": null, "reflectance_percent": {"450 nm": 58, "550 nm": 57, "633 nm": 58, "650 nm": 59}, "permittivity_at_633_nm": {"ε1": 4.5, "ε2": 31}, "interband_ε2": {"0.5 eV": 52, "0.75 eV": 45, "1 eV": 26, "1.25 eV": 22, "1.5 eV": 32, "2 eV": 29, "3 eV": 27, "5 eV": 16}, "colour_CIELAB": {"L*": 80, "a*": 1, "b*": -1, "C*": 1}, "sunlight_absorbed_by_an_opaque_piece_percent": 39, "daylight_through_a_10_nm_film_percent": 14, "absorption_of_a_small_sphere_in_water_um2_per_um3": {"400 to 700 nm": 8.5, "700 to 1350 nm": 4.2}, "mean_interband_ε2_from_800_to_2500_nm": 34}, "structure": {"cell": {"a": 5.984}, "sites": [["V", "4a", 0, 0, 0], ["W", "4c", 0.25, 0.25, 0.25], ["Cr", "4b", 0.5, 0.5, 0.5], ["Cr", "4d", 0.75, 0.75, 0.75]], "relaxed_in": "r²SCAN", "starting_structure": "a calculated one from the Open Quantum Materials Database"}, "ground_state": {"method": "r²SCAN", "program": "dft", "energy_above_hull_meV_per_atom": 141, "magnetic_order": "ferrimagnetic"}, "notes_on_the_results": {"notes": ["The mean ε₁ first rises through zero at 1.15 eV, but with an ε₂ of 22 that is too damped to count as a plasmon. The lowest zero that is sharp, or has little loss, is the plasmon at 11.00 eV.", "Up to 8 eV, the mean ε₂ of the transitions between bands has a local peak of 34 at 1.7 eV. It is already over 1 at 0.3 eV, the lowest energy that is looked at, so no onset is given. A clear window, in which it stays under 1 just above the plasmon, is looked for only where the plasmon lies under 5 eV.", "Between 0.5 and 5 eV, a small sphere of it in water absorbs with its most prominent peak at 1.14 eV, where its cross-section for each volume is 5.5 μm² per μm³ and ε is −0.76 + 22i. By 5 eV that cross-section has risen further, to 26. The sphere's plasmon needs ε₁ near −3.5 and a small ε₂."]}, "run_times": {"this_property": ["r²SCAN single point with independent-particle optics (4 atoms, 16×16×16 k-mesh, 66 bands, k·p interpolation between the k-points, spin-polarised): 49 s on 4 vCPUs (AMD EPYC)."]}}